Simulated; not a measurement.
{"formula": "CdIrBr6", "space_group": "C2/m", "property": "effective masses", "method": {"name": "r²SCAN+rVV10 without spin–orbit coupling or phonons, as the bare bands' conductivity masses, averaged over each edge's carriers at 300 K", "program": "The DFT code and BoltzTraP2 26.3.1"}, "notes": ["A carrier's mass is the harmonic mean over directions.", "The distance to the next band is the least at one k-point, among the states within 0.1 eV of the edge.", "Spin–orbit coupling on its heavy atoms can change the masses markedly.", "The moments are held in their order, which a real crystal may have lost at 300 K. Another order, even of nearly the same energy, can halve or double a heavy mass.", "Values are capped at 50 mₑ. A heavier mass is only rough, and the interpolation's noise can make it far too light.", "The remaining notes are on the crystal's structure and ground state.", "Without a U, the gap in r²SCAN+rVV10 of a compound with moments on an open d shell can be several times too narrow.", "The magnetic orders were compared without spin–orbit coupling, which is strong on Ir, and can change which is lowest.", "r²SCAN+rVV10 can choose the wrong magnetic order, or give one to a crystal that really has none."], "caution": "Some of these results are doubtful; see the notes after them.", "structure": {"cell": {"a": 8.021, "b": 10.041, "c": 6.817, "beta": 109.26}, "sites": [["Cd", "2a", 0, 0, 0], ["Ir", "2c", 0, 0, 0.5], ["Br", "4i", 0.2677, 0, 0.4028], ["Br", "8j", 0.1264, 0.1731, 0.7719]], "relaxed_in": "r²SCAN+rVV10", "starting_structure": "a calculated one from the Alexandria database"}, "values": {"electron_mass_mₑ": 8.1, "electron_masses_by_direction_mₑ": {"along b": 4.7, "along a": 6.5, "normal to the ab plane": "over 50"}, "electron_density_of_states_mass_mₑ": 7.0, "effective_density_of_conduction_states_at_300_K_per_cm3": 4.6e+20, "distance_to_the_next_conduction_band_of_its_spin_eV": 1.73, "hole_mass_mₑ": 6.8, "hole_masses_by_direction_mₑ": {"at 17° from c": 4.8, "along b": 8.0, "at 17° from the normal to the bc plane": 9.0}, "hole_density_of_states_mass_mₑ": 6.2, "effective_density_of_valence_states_at_300_K_per_cm3": 3.9e+20, "distance_to_the_next_valence_band_of_its_spin_eV": 0.12}, "ground_state": {"method": "r²SCAN+rVV10", "program": "dft", "energy_above_hull_meV_per_atom": 100, "magnetic_order": "antiferromagnetic", "kind_of_order_is_decided_in_this_method": false}, "notes_on_the_results": {"notes": ["Electrons: 4.74 mₑ along b, 6.48 along a and 160 normal to the ab plane, with a harmonic mean of 8.08. Their density-of-states mass, with all bands and valleys, is 6.96 mₑ. At the edge's own wavevector, the next band of its spin lies 1.85 eV higher. Among the states within 0.1 eV of the edge, that vertical distance falls to about 1.73 eV.", "The gap of these bands, 0.21 eV, is well under HSE06's, 1.11, so their edges may be other states than the real ones, or have other shapes.", "The magnetic cell is twice as large as the crystal's primitive cell. That folds the bands, so the next band can be the same one, brought from another wavevector.", "The remaining notes are on the crystal's structure and ground state.", "Started from a learned potential's guess instead, DFT relaxes the crystal into another form, with space group C2/m and 29.59 Å³ per atom, which is 19 meV per atom lower, and which the energy above the hull doesn't count.", "The magnetic order is undecided, since the lowest states are too close to rank with confidence.", "The gap depends on the order: in r²SCAN+rVV10 and on the same k-points, another state, with a net moment of 1.0 μB per formula unit, has a gap that is 0.07 eV narrower."], "on_the_method": {"known_error": "We have no test on magnets or on bands as narrow as its electrons' and holes', whose masses depend strongly on the functional, and whose real carriers often hop as small polarons."}}, "run_times": {"this_property": ["r²SCAN+rVV10 single point with band energies, 4 runs (16 atoms, 100 k-points, spin-polarised): from 36 s (bands at 39 k-points) to 4.6 min (bands at 320 k-points) on 16 vCPUs (Intel Xeon), summing to 7.3 min.", "BoltzTraP2, band interpolation and Boltzmann transport (16 atoms, 12 bands, 253 irreducible k-points): 3 s on 4 vCPUs (AMD EPYC).", "Together these used 1.9 vCPU-hours."]}}